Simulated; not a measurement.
{"material": "amorphous La₅₂Al₄₈ oxynitride with 18% N", "family": "amorphous high-κ oxides", "design": {"base": "Al", "second": "La", "second_percent": 52, "third": null, "third_percent": 0, "fourth": null, "fourth_percent": 0, "nitrogen": 18}, "nominal_atomic_percent": {"Al": 20.2, "La": 21.88, "N": 10.42, "O": 47.49}, "method": "The learned potential PET-MAD-S 1.6 cooled 6 melts of about 101 atoms (starting temperature 3500 to 4100 K) at 77 to 90 K/ps, with its pressure corrected to DFT's, to 45% of their starting temperature, and then to 300 K in a few ps. r²SCAN+rVV10 then relaxed each glass's atoms and volume at 0 K. Springs kept the hot anions from pairing. So fast a quench leaves more disorder than a real glass has, and the composition may really crystallise or unmix. VASP then calculated the cells in r²SCAN+rVV10 at one k-point, without spin. A learned potential proposes how the ions follow a strain or a field, and directions in which it slides are pinned. That can leave one cell's modulus a fifth too high. The moduli are Voigt's averages, an upper bound. Neighbours are counted within 1.32 times the cation's usual distance to its three nearest anions, and their means are over the cations. The mean bond length averages each kind of bond's median. The formation energy is from the elements' crystals and molecules, with no correction. The electrons' responses are plain r²SCAN's. The spectrum is of independent electrons on a finer mesh, with the empty bands raised by HSE06's shift. Tauc's line is fitted where α is 30,000 to 200,000 per cm, and no gap is given where it ends well below the cells' lowest transitions. The index is at 633 nm, from ε∞ in a finite field, with that spectrum's dispersion.", "check_against_measurements": {"summary": "Against measurements on dense films and bulk glasses of oxides and oxynitrides, this method's mean error, and its root-mean-square error in a change, were: density 1% low and 5% (45 cases); Young's modulus 18% low and 21% (29 cases); index 1% high and 3% (34 cases); dielectric constant κ 3% low and 37% (76 cases); Tauc gap 13% low and 23% (31 cases, and 1 with no value). Over amorphous materials of all sorts, they were 1% high and 2% for 50 bond lengths, and 1% high and 13% for 53 coordination numbers. No formation energy or thermal conductivity was compared.", "properties": {"density": {"bar": "met", "least_change_taken_as_resolved": "12%"}, "Young's modulus": {"bar": "missed, with an error in a change of 21% (23% among films), against a bar of 11% and 64% for predicting no change", "least_change_taken_as_resolved": "26%"}, "refractive index": {"bar": "missed, with an error in a change of 4.1% among films, against a bar of 3.5% and 19% for predicting no change", "least_change_taken_as_resolved": "7%"}, "dielectric constant κ": {"bar": "missed, with an error in a change of 37% (45% among films), against a bar of 15% and 90% for predicting no change", "least_change_taken_as_resolved": "57%"}, "Tauc gap": {"bar": "missed, with an error in a change of 23%, against a bar of 9% and 39% for predicting no change", "least_change_taken_as_resolved": "26%"}, "mean bond length": {"bar": "missed, with an error in a change of 2.7% among films, against a bar of 2% and 22% for predicting no change", "least_change_taken_as_resolved": "4%"}, "mean coordination number": {"bar": "missed, with an error in a change of 13% (15% among films), against a bar of 10% and 69% for predicting no change", "least_change_taken_as_resolved": "17%"}}}, "known_limit": "In the comparison with measurements, five of nine films with much La or Zr had a calculated κ of 1.6 to 1.8 times the measured one, though two of LaLuO₃ had a third too little. So a rise in κ that comes from adding either may not be real.", "density_g_per_cm3": {"mean": 5.02, "standard_error": 0.019, "cells": 6}, "youngs_modulus_gpa": {"mean": 95.681, "standard_error": 3.633, "cells": 6}, "refractive_index": {"mean": 1.999, "standard_error": 0.006, "cells": 4}, "static_dielectric_constant": {"mean": 18.1, "standard_error": 0.702, "cells": 4}, "tauc_gap_ev": {"mean": 3.978, "standard_error": 0.07, "cells": 4}, "mean_coordination": {"mean": 5.369, "standard_error": 0.049, "cells": 6}, "mean_bond_length_angstrom": {"mean": 2.253, "standard_error": 0.008, "cells": 6}, "formation_energy_ev_per_atom": {"mean": -3.107, "standard_error": 0.012, "cells": 6}, "neighbours": {"Al": {"N": {"number": 1.049, "median_distance_angstrom": 1.837}, "O": {"number": 2.975, "median_distance_angstrom": 1.781}}, "La": {"N": {"number": 1.06, "median_distance_angstrom": 2.562}, "O": {"number": 5.541, "median_distance_angstrom": 2.499}}, "N": {"Al": {"number": 2.032, "median_distance_angstrom": 1.837}, "La": {"number": 2.238, "median_distance_angstrom": 2.562}}, "O": {"Al": {"number": 1.26, "median_distance_angstrom": 1.781}, "La": {"number": 2.559, "median_distance_angstrom": 2.499}}}, "spectrum": {"note": "Near and below the gap it includes the defect states that so fast a quench leaves.", "photon_energy_ev": [3.0, 3.5, 4.0, 4.5, 5.0, 5.5, 6.0, 6.5, 7.0], "epsilon_2": [0.0, 0.0, 0.033, 0.198, 0.629, 1.154, 1.756, 2.31, 3.314]}, "notes_on_the_results": {"remarks": ["HSE06's highest filled and lowest empty levels at Γ, which may be a defect's, lie 3.65, 3.79, 3.88, 3.67 eV apart in the cells. It puts the six levels on each side of the gap 0.97 eV further apart, on average, than r²SCAN does.", "Tauc's line is fitted to the cells' mean r²SCAN spectrum of independent electrons, raised by that much, where α is 30,000 to 200,000 cm⁻¹. α first reaches 10,000 cm⁻¹ at 4.35 eV and 100,000 cm⁻¹ at 5.30 eV.", "The cells' own indices are 1.986, 2.003, 1.995, 2.013, and those cells' mean density is 5.014 g/cm³."]}, "run_times": ["melt and quench on the learned potential PET-MAD-S 1.6, 6 runs (100 to 102 atoms): 3,734 to 7,761 s each on 4 vCPUs (AMD EPYC, Intel Xeon).", "r²SCAN+rVV10 relaxation in VASP, 6 runs (100 to 102 atoms): 597 to 1,744 s each on 16 vCPUs (AMD EPYC, Intel Xeon).", "r²SCAN response to a field in VASP, 4 runs (100 to 102 atoms): 1,544 to 4,861 s each on 16 vCPUs (AMD EPYC, Intel Xeon).", "r²SCAN+rVV10 force constants in VASP, 4 runs (100 to 102 atoms): 833 to 1,119 s each on 16 vCPUs (AMD EPYC, Intel Xeon).", "r²SCAN+rVV10 elastic constants in VASP, 6 runs (100 to 102 atoms): 1,196 to 3,142 s each on 16 vCPUs (AMD EPYC, Intel Xeon).", "HSE06 levels in VASP, 4 runs (100 to 102 atoms): 261 to 314 s each on 16 vCPUs (AMD EPYC, Intel Xeon).", "r²SCAN optical spectrum in VASP, 4 runs (100 to 102 atoms): 803 to 1,522 s each on 16 vCPUs (AMD EPYC, Intel Xeon)."]}